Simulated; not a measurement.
{"formula": "Cs2ZrI5Br", "space_group": "I4mm", "property": "spin–orbit splittings at the band edges", "method": {"name": "r²SCAN with spin–orbit coupling", "program": "dft", "known_error": "In our tests on 11 semiconductors with no atom heavier than tellurium, r²SCAN's split-off energies were typically 5% under the measured ones (in Carrier and Wei, arXiv:cond-mat/0403409), while its gaps are usually too narrow, and its spin splittings have had only one test against measurement (Sakano et al., arXiv:1205.3005)."}, "notes": ["The bands, and so the gap, were made self-consistent with spin–orbit coupling, with no atom moved.", "Coordinates of k are in the reciprocal axes of the conventional cell.", "The remaining notes are on the crystal's structure and ground state.", "The gap of a halide in r²SCAN+rVV10 is typically 25 to 35% too narrow, by our tests.", "With spin–orbit coupling a gap in r²SCAN+rVV10 is usually too narrow, so it needn't be nearer the real one than the gap without."], "structure": {"cell": {"a": 8.182, "c": 11.343}, "sites": [["Cs", "4b", 0, 0.5, 0], ["Zr", "2a", 0, 0, 0.2454], ["I", "2a", 0, 0, 0.4982], ["I", "8c", 0.248, 0.248, 0.2503], ["Br", "2a", 0, 0, 0.0152]], "relaxed_in": "r²SCAN+rVV10", "starting_structure": "a calculated one from the Alexandria database"}, "values": {"r²SCAN_gap_without_the_coupling_eV": 2.0, "r²SCAN_gap_with_the_coupling_eV": 1.76, "valence_top_at": "Γ", "conduction_bottom_at": "near k = (0, 0, 0.83)", "valence_spin_splitting_meV": 0, "valence_spin_splitting_coefficient_α_eV_Å": 0.1, "conduction_spin_splitting_meV": 0, "conduction_spin_splitting_coefficient_α_eV_Å": "under 0.05"}, "ground_state": {"method": "r²SCAN+rVV10", "program": "dft", "energy_above_hull_meV_per_atom": 5, "magnetic_order": "none"}, "notes_on_the_results": {"notes": ["Without the coupling, the valence edge at Γ has three levels within 14 meV. With it, the second pair of levels there lies 54 meV lower than the first, and the third 283 meV lower. The closest fit to one threefold level has a split-off energy of 256 meV. That doesn't count as a value, since without the coupling another level lies 362 meV lower, and the coupling here may be strong enough to mingle the two.", "Without the coupling, the conduction edge isn't a threefold level that lies clear of the other bands, so it gets no split-off energy.", "Spins at the valence edge: the band's two branches lie within 1 meV of each other. Near Γ they part by 2αk, with a linear coefficient α of 0.10 eV Å across [0 0 1] and next to nothing along it. The two branches carry next to no spin.", "Spins at the conduction edge: the band's two branches lie within 1 meV of each other. Near the zone-boundary point k = (0, 0, 1) they have no splitting that is linear in k, or one with a coefficient under 0.05 eV Å."]}, "run_times": {"this_property": ["r²SCAN single point, 2 runs (9 atoms): 11 s (3×3×3 k-mesh) and 22 s (5×5×5 k-mesh) on 4 vCPUs (Intel Xeon).", "r²SCAN single point with band energies, 2 runs (9 atoms, 3×3×3 k-mesh): 15 s (bands at 12 k-points) and 26 s (bands at 37 k-points) on 4 vCPUs (Intel Xeon).", "r²SCAN+SOC single point with band energies (9 atoms, 3×3×3 k-mesh, with a search for the band edges over many further k-points): 42 s on 16 vCPUs (Intel Xeon).", "Together these used 16 vCPU-minutes."]}}